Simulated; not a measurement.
{"formula": "KO4H4F", "space_group": "Pbca", "property": "spin–orbit splittings at the band edges", "method": {"name": "r²SCAN with spin–orbit coupling", "program": "dft", "known_error": "In our tests on 11 semiconductors with no atom heavier than tellurium, r²SCAN's split-off energies were typically 5% under the measured ones (in Carrier and Wei, arXiv:cond-mat/0403409), while its gaps are usually too narrow, and its spin splittings have had only one test against measurement (Sakano et al., arXiv:1205.3005)."}, "notes": ["The bands, and so the gap, were made self-consistent with spin–orbit coupling, with no atom moved.", "The crystal has an inversion, which with time reversal keeps every level twofold, so no band's spins are split.", "The remaining notes are on the crystal's structure and ground state.", "The gap in r²SCAN is typically 20 to 30% too narrow, by our tests."], "structure": {"cell": {"a": 5.972, "b": 12.101, "c": 11.103}, "sites": [["K", "8c", 0.1924, 0.13, 0.0545], ["O", "8c", 0.114, 0.66, 0.6386], ["O", "8c", 0.1267, 0.1163, 0.3297], ["O", "8c", 0.2097, 0.0779, 0.6451], ["O", "8c", 0.2316, 0.5249, 0.367], ["H", "8c", 0.0749, 0.1257, 0.6352], ["H", "8c", 0.1058, 0.685, 0.7242], ["H", "8c", 0.2087, 0.0133, 0.7897], ["H", "8c", 0.2301, 0.1797, 0.3423], ["F", "8c", 0.1031, 0.7199, 0.8605]], "relaxed_in": "r²SCAN", "starting_structure": "a calculated one from the Materials Project"}, "values": {"r²SCAN_gap_without_the_coupling_eV": 5.24, "r²SCAN_gap_with_the_coupling_eV": 5.24, "valence_top_at": "Γ", "conduction_bottom_at": "Γ", "valence_spin_splitting_meV": 0, "valence_spin_splitting_coefficient_α_eV_Å": 0, "conduction_spin_splitting_meV": 0, "conduction_spin_splitting_coefficient_α_eV_Å": 0}, "ground_state": {"method": "r²SCAN", "program": "dft", "energy_above_hull_meV_per_atom": 192, "magnetic_order": "none"}, "notes_on_the_results": {"notes": ["Without the coupling, neither edge is a threefold level that lies clear of the other bands, so no split-off energy is given.", "The remaining notes are on the crystal's structure and ground state.", "Another structure of this formula, one from the Materials Project in space group Pbca too but with its atoms arranged differently, lies 161 meV per atom below the crystal."]}, "run_times": {"this_property": ["r²SCAN+SOC single point with band energies (80 atoms, 12 k-points, with a search for the band edges over many further k-points): 53 s on 16 vCPUs (AMD EPYC)."]}}